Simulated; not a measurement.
{"formula": "Sr3SnTe4", "space_group": "P4/mmm", "property": "spin–orbit splittings at the band edges", "method": {"name": "r²SCAN with spin–orbit coupling", "program": "dft", "known_error": "In our tests on 11 semiconductors with no atom heavier than tellurium, r²SCAN's split-off energies were typically 5% under the measured ones (in Carrier and Wei, arXiv:cond-mat/0403409), while its gaps are usually too narrow, and its spin splittings have had only one test against measurement (Sakano et al., arXiv:1205.3005)."}, "notes": ["The bands, and so the gap, were made self-consistent with spin–orbit coupling, with no atom moved.", "The crystal has an inversion, which with time reversal keeps every level twofold, so no band's spins are split.", "The remaining notes are on the crystal's structure and ground state.", "Without spin–orbit coupling, a narrow gap in r²SCAN+rVV10 of a compound of Sb, Te, Hg or Tl can be too wide as well as too narrow.", "With spin–orbit coupling a gap in r²SCAN+rVV10 is usually too narrow, so it needn't be nearer the real one than the gap without."], "structure": {"cell": {"a": 4.657, "c": 13.226}, "sites": [["Sr", "1a", 0, 0, 0], ["Sr", "2h", 0.5, 0.5, 0.2523], ["Sn", "1b", 0, 0, 0.5], ["Te", "1c", 0.5, 0.5, 0], ["Te", "1d", 0.5, 0.5, 0.5], ["Te", "2g", 0, 0, 0.2547]], "relaxed_in": "r²SCAN+rVV10", "starting_structure": "a calculated one, made by putting other elements into a structure from the Materials Project or the Crystallography Open Database and relaxing it with the learned potential PET-OMat"}, "values": {"r²SCAN_gap_without_the_coupling_eV": 1.0, "r²SCAN_gap_with_the_coupling_eV": 0.86, "valence_top_at": "X", "conduction_bottom_at": "X", "valence_spin_splitting_meV": 0, "valence_spin_splitting_coefficient_α_eV_Å": 0, "conduction_spin_splitting_meV": 0, "conduction_spin_splitting_coefficient_α_eV_Å": 0}, "ground_state": {"method": "r²SCAN+rVV10", "program": "dft", "energy_above_hull_meV_per_atom": 24, "magnetic_order": "none"}, "notes_on_the_results": {"notes": ["Without the coupling, neither edge is a threefold level that lies clear of the other bands, so no split-off energy is given."]}, "run_times": {"this_property": ["r²SCAN single point, 2 runs (8 atoms): 8 s (32 k-points) and 12 s (128 k-points) on 4 vCPUs (AMD EPYC).", "r²SCAN single point with band energies, 4 runs (8 atoms, 100 k-points): from 9 s (bands at 7 k-points) to 21 s (bands at 63 k-points) on 4 vCPUs (AMD EPYC), summing to 49 s.", "r²SCAN+SOC single point with band energies (8 atoms, 50 k-points, with a search for the band edges over many further k-points): 24 s on 16 vCPUs (AMD EPYC).", "Together these used 11 vCPU-minutes."]}}